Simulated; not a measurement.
{"formula": "C6H14N8NiO2", "space_group": "P2_1/c", "property": "spin–orbit splittings at the band edges", "method": {"name": "r²SCAN with spin–orbit coupling", "program": "dft", "known_error": "In our tests on 11 semiconductors with no atom heavier than tellurium, r²SCAN's split-off energies were typically 5% under the measured ones (in Carrier and Wei, arXiv:cond-mat/0403409), while its gaps are usually too narrow, and its spin splittings have had only one test against measurement (Sakano et al., arXiv:1205.3005)."}, "notes": ["The bands, and so the gap, were made self-consistent with spin–orbit coupling, with no atom moved.", "The crystal has an inversion, which with time reversal keeps every level twofold, so no band's spins are split.", "Coordinates of k are in the reciprocal axes of the conventional cell."], "caution": "The crystal's structure or ground state is in some doubt; see the notes after the results.", "structure": {"cell": {"a": 5.458, "b": 6.601, "c": 14.789, "beta": 97.27}, "sites": [["Ni", "2a", 0, 0, 0], ["C", "4e", 0.1912, 0.0503, 0.7929], ["C", "4e", 0.327, 0.1213, 0.3592], ["C", "4e", 0.4236, 0.5772, 0.6029], ["O", "4e", 0.1464, 0.1266, 0.5666], ["N", "4e", 0.1986, 0.1907, 0.0658], ["N", "4e", 0.2409, 0.672, 0.5534], ["N", "4e", 0.3679, 0.1619, 0.8563], ["N", "4e", 0.4026, 0.1312, 0.1134], ["H", "4e", 0.0059, 0.0984, 0.8037], ["H", "4e", 0.1323, 0.0939, 0.3643], ["H", "4e", 0.2196, 0.0836, 0.7224], ["H", "4e", 0.2109, 0.6114, 0.3056], ["H", "4e", 0.2443, 0.6753, 0.0464], ["H", "4e", 0.377, 0.0485, 0.2975], ["H", "4e", 0.4348, 0.0521, 0.4179]], "relaxed_in": "r²SCAN+rVV10", "starting_structure": "a measured one from the Crystallography Open Database"}, "values": {"r²SCAN_gap_without_the_coupling_eV": 1.46, "r²SCAN_gap_with_the_coupling_eV": 1.46, "valence_top_at": "near k = (0, 0.25, 0)", "conduction_bottom_at": "zone-boundary point k = (0.5, 0, 0)", "valence_spin_splitting_meV": 0, "valence_spin_splitting_coefficient_α_eV_Å": 0, "conduction_spin_splitting_meV": 0, "conduction_spin_splitting_coefficient_α_eV_Å": 0}, "ground_state": {"method": "r²SCAN+rVV10", "program": "dft", "energy_above_hull_meV_per_atom": 271, "magnetic_order": "none"}, "notes_on_the_results": {"notes": ["Without the coupling, neither edge is a threefold level that lies clear of the other bands, so no split-off energy is given.", "The remaining notes are on the crystal's structure and ground state.", "Its volume ends 5% smaller than in the measured structure from which it began. The calculation leaves out thermal and zero-point expansion.", "In our tests on crystals of molecules, so narrow a gap in r²SCAN+rVV10 was typically 40 to 50% narrower than HSE06's."]}, "run_times": {"this_property": ["r²SCAN single point, 2 runs (62 atoms): 9 s (24 k-points) and 22 s (72 k-points) on 16 vCPUs (Intel Xeon).", "r²SCAN single point with band energies, 2 runs (62 atoms, 24 k-points): 10 s (bands at 25 k-points) and 20 s (bands at 54 k-points) on 16 vCPUs.", "r²SCAN+SOC single point with band energies (62 atoms, 24 k-points, with a search for the band edges over many further k-points): 32 s on 16 vCPUs (Intel Xeon).", "Together these used 25 vCPU-minutes."]}}